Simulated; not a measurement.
{"fragment": "MoO2(HCl)(NH2)Cl", "formula": "MoH3NO2Cl2", "face": "β-Mo₂N(001)", "about": "Part of a network of reactions for the thermal atomic layer deposition of Mo2N on itself. The slab was cut from the crystal at rev-vdW-DF2's lattice (a = 4.244, c = 7.987 Å), and is 10.3 Å thick, with its lowest 67% of atoms held and Mo and N outermost. In rev-vdW-DF2 it had the lowest surface energy of 12 endings with the film's own formula, of 8 low-index faces that aren't polar, each in its smallest cell. In rev-vdW-DF2's tests of this slab with Cl, CO and an adatom, a finer k-mesh than the energies' moved an energy of adsorption by up to 0.03 eV (1.3%), a wider cell (where the site was the same) by 0.01 eV (0.4%), and more held layers by 0.01 eV (0.6%), where the percentages are of those energies' mean size. In rev-vdW-DF2 3.5% of the bulk crystal's phonon modes are imaginary, down to 125i cm⁻¹, so it may distort, though this slab didn't. By that functional's static energies this ending would take up more N wherever the film is stable, so a lone fragment here binds to a face that would probably be partly covered. Vibrations are taken on a rigid slab, so by the reduced mass the stretch of a bond to one of its N, other than H's, can be a quarter or more too low. The film is taken to be this form of the crystal, though it may grow in another, or be amorphous.", "method": "Plane-wave PAW DFT. rev-vdW-DF2 made the structures and vibrations, from starts that learned potentials proposed, and r²SCAN+rVV10, optB88-vdW and RPBE are single points on those structures. optB88-vdW is close kin to rev-vdW-DF2, so their agreement shows little, and RPBE has no dispersion, so it binds large fragments too weakly. A star marks what is adsorbed. Each fragment is alone in its cell on a clean face, where a film that grows is crowded and rough. Energies are electronic, with no zero-point energy unless they say so. The slab is Mo72N36, with its lowest 72 atoms held, in a cell of 1.08 nm² by 27.5 Å, with a dipole correction. Its k-mesh is 2×2 shifted for structures and 3×3 shifted for energies, which are extrapolated from a Gaussian smearing of 0.2 eV. Each energy had a search for lower electronic states. rev-vdW-DF2's also tested for a magnet, and the other methods have spin only where it found one. Free molecules and solids were relaxed in rev-vdW-DF2 too, in cells and meshes of their own, and each method has one cutoff for them and the slab. Atoms count as bonded within 1.22 times the sum of their covalent radii plus 0.1 Å, and hollows of different stacking aren't told apart. Wavenumbers are with the slab held still, so by the reduced mass the stretch of a bond to one of its atoms is too low, by up to about half where that atom is much the lighter.", "search": "The learned potential PET-MAD relaxed 112 starts, which were made by docking it at random sites. It then tried 96 changes to the lowest. Another learned potential relaxed 144 more starts. DFT relaxed 2 of the proposed structures.", "known_errors": ["Against 9 binding energies of H, O and small molecules on Ru, Rh and Ir, derived from measurements, the mean absolute error was 0.33 eV (29% of the mean size) in rev-vdW-DF2, 0.49 (43%) in r²SCAN+rVV10, 0.33 (29%) in optB88-vdW and 0.29 (25%) in RPBE. In rev-vdW-DF2, all of them were too strong. RPBE's error is mostly that of NH₃ and two alkanes, which it binds too weakly or not at all. In rev-vdW-DF2, 7 differences between them of over 0.2 eV (0.61 on average) were 25% off, and 100% had the right sign. So rev-vdW-DF2 missed our pass mark (0.2 eV and 25%, with differences under 50% off and 85% right in sign). Trends between faces are barely tested. No measured case had a halogen, a precursor or a large ligand, or was on Mo or a compound.", "In all 26 whole reactions that were checked against tabulated enthalpies (of metal halides, carbonyls and RuO₄), all four methods put the way from the gaseous precursor to the film too far uphill, by a mean 1.6 to 1.9 eV a molecule (47% to 57% of the mean size). Their spread doesn't show this error, and how it's shared among the steps is unknown.", "A random 75 early fragments were searched again, about three times as hard and from another seed. In rev-vdW-DF2 that found a state over 0.1 eV lower (3% of a mean formation energy) in 6 of them, by at most 0.8 eV. The larger ones among them had had about 50 to 65 starts on PET-MAD, where later ones have 112."], "first_starts_that_became_something_else_on_PET-MAD": {"MoO2(NH2)Cl2* + H*": 26, "MoO2(NH2)Cl* + Cl* + H*": 21, "MoO2(NH2)* + 2 Cl* + H*": 9, "MoO(NH2)(OH)Cl* + Cl*": 9, "others": 40}, "formation_energy_eV": {"reaction": "Mo(solid) + 2 HCl(g) + NH3(g) + 2 H2O(g) → MoO2(HCl)(NH2)Cl* + 3 H2(g)", "rev-vdW-DF2": -5.81, "r²SCAN+rVV10": -6.24, "optB88-vdW": -6.17, "RPBE": -3.79, "range": "2.45 eV, 45% of their mean size (0.43 eV without RPBE)", "signs": "agree"}, "in_rev-vdW-DF2": {"bonded": "Mo to 4 Mo; Cl to 1 Mo; N to 1 Mo; O to 1 Mo (×2)", "bonds_to_the_slab_Å": {"Mo1–Mo(s)": [2.68, 2.75, 2.85, 2.96], "Cl4–Mo(s)": [2.47], "N5–Mo(s)": [2.14], "O8–Mo(s)": [2.0], "O9–Mo(s)": [1.97]}, "own_bonds_Å": {"Mo1–Cl2": 2.91, "Cl2–H3": 1.32, "Mo1–Cl4": 2.51, "Mo1–N5": 2.18, "N5–H6": 1.02, "N5–H7": 1.02, "Mo1–O8": 1.87, "Mo1–O9": 1.88}, "bader_charge_e": -1.45, "bader_charges_e": {"Mo1": 1.52, "Cl2": -0.34, "H3": 0.36, "Cl4": -0.58, "N5": -1.18, "H6": 0.36, "H7": 0.36, "O8": -0.99, "O9": -0.96}, "work_function_eV": {"clean": 4.15, "with_it": 4.35}, "d_band_centre_of_the_bonded_atoms_when_clean_eV": -0.3, "largest_move_of_a_slab_atom_Å": 0.14, "wavenumbers_cm-1": "44 47 89 111 114 140 190 215 228 240 271 300 382 408 422 432 507 515 603 654 666 729 751 1491 2435 3363 3449", "structure_Å": "Mo1 0.00 0.00 1.70; Cl2 -0.54 -0.67 4.48; H3 -1.26 -1.32 3.58; Cl4 1.65 1.81 2.22; N5 -1.41 1.64 1.96; H6 -1.05 2.49 2.42; H7 -2.28 1.37 2.43; O8 -1.42 -1.21 1.76; O9 1.44 -1.21 1.82; Mo(s) -1.47 -1.29 -0.25; Mo(s) 1.51 1.65 -0.24; Mo(s) -1.41 1.64 -0.17; Mo(s) 1.48 -1.27 -0.15"}, "doubts": ["Some of these results are doubtful; see the notes after them."], "notes_on_the_results": {"doubts": ["In DFT 1 of its 2 starts didn't stay whole, and the lowest of those became MoO(NH2)(OH)Cl2*, so this minimum may be a high and short-lived one, whose energy is no guide to how strongly the face binds it."]}, "run_times": ["a search for a fragment's poses with the learned potential PET-MAD (117 atoms): 2,145 s on 16 vCPUs (Intel Xeon).", "relaxations with a learned potential, and not DFT (117 atoms): 38 s on one shared H100.", "rev-vdW-DF2 relaxation of a slab, 3 runs (108 to 117 atoms): 56 to 415 s each on 16 vCPUs (AMD EPYC, Intel Xeon).", "rev-vdW-DF2 single point on a slab, with a search for lower electronic states, 3 runs (108 to 117 atoms): 31 to 1,487 s each on 16 vCPUs (AMD EPYC, Intel Xeon).", "r²SCAN+rVV10 single point on a slab, with a search for lower electronic states, 2 runs (108 to 117 atoms): 227 to 231 s each on 16 vCPUs (AMD EPYC).", "optB88-vdW single point on a slab, with a search for lower electronic states, 2 runs (108 to 117 atoms): 95 to 154 s each on 16 vCPUs (Intel Xeon).", "RPBE single point on a slab, with a search for lower electronic states, 2 runs (108 to 117 atoms): 83 to 122 s each on 16 vCPUs (AMD EPYC, Intel Xeon).", "rev-vdW-DF2 force constants of an adsorbate by finite differences in the DFT code, 2 runs (117 atoms): 458 to 588 s each on 16 vCPUs (AMD EPYC)."]}